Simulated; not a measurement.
{"formula": "PbS", "space_group": "Cmcm", "property": "electronic permittivity and Born charges", "method": {"name": "HSE06 perturbation theory, with the ions held, on the structure from r²SCAN+rVV10", "program": "dft", "known_error": "In our tests of HSE06 on 19 crystals without moments, the electronic permittivity was typically 2% from the measured one, and at worst 35% too low."}, "notes": ["The indices and the reflectance, at normal incidence, hold well below the gap and above the vibrations, and the polarisability is by Clausius and Mossotti's relation. A single permittivity is a mean over directions, and the single index and the reflectance follow from the mean electronic permittivity. The principal indices are listed lowest first, and the birefringence is their spread.", "Tensors have x along a and y in the plane of a and b, and a Born tensor is that of the atom at its site's listed position, with a row for each direction of the field.", "The structure's stability wasn't tested in HSE06.", "The values leave out spin–orbit coupling.", "The remaining notes are on the crystal's structure and ground state.", "Without spin–orbit coupling, the gap in r²SCAN+rVV10 of a compound of Pb, Bi or Po can be far wider than the real one, as it is in PbTe and Bi₂Te₃.", "With spin–orbit coupling a gap in r²SCAN+rVV10 is usually too narrow, so it needn't be nearer the real one than the gap without."], "caution": "Some of these results are doubtful; see the notes after them.", "structure": {"cell": {"a": 4.13, "b": 11.734, "c": 4.258}, "sites": [["Pb", "4c", 0, 0.1276, 0.25], ["S", "4c", 0, 0.3562, 0.25]], "relaxed_in": "r²SCAN+rVV10", "starting_structure": "a calculated one from the Materials Project"}, "values": {"electronic_permittivity": 11.5, "refractive_index": 3.4, "principal_refractive_indices": [3.025, 3.505, 3.632], "birefringence": 0.607, "reflectance_below_the_gap": 0.297, "electronic_polarisability_Å3_per_formula_unit": 9.59, "electronic_permittivity_tensor": [[12.3, 0, 0], [0, 9.15, 0], [0, 0, 13.2]], "born_charges_e": [{"site": "Pb", "mean": 4.01, "tensor": [[4.4, 0, 0], [0, 2.96, 0], [0, 0, 4.66]]}, {"site": "S", "mean": -4.01, "tensor": [[-4.4, 0, 0], [0, -2.96, 0], [0, 0, -4.66]]}]}, "measured": ["Measured on PbS (cubic, Fm-3m): electronic permittivity 17.2.", "Measured on PbS (Fm-3m): electronic permittivity 17 (298 K).", "Measured on PbS (Fm-3m): electronic permittivity 17.2 (298 K).", "Measured on PbS (Fm-3m): refractive index 4.29 (at 619.9 nm).", "Measured on PbS (galena, Fm-3m): refractive index 4.3 (single crystal, absorbing crystal).", "Measured on PbS (Fm-3m): refractive index 3.91."], "ground_state": {"method": "r²SCAN+rVV10", "program": "dft", "energy_above_hull_meV_per_atom": 19, "magnetic_order": "none"}, "notes_on_the_results": {"notes": ["Light that passes straight through the layers has indices of 3.505 and 3.632, which differ by 0.128.", "Where the gap without exact exchange is narrow or closed, as it is here, HSE06's electronic permittivity can be far off. In our test on PbS, as HSE06 relaxed it, it was 24% too low.", "The remaining notes are on the crystal's structure and ground state.", "The crystal lies 19 meV per atom above another structure of this formula, a measured one (COD 9013402) in space group Fm-3m."]}, "run_times": {"this_property": ["HSE06 single point (4 atoms, 72 k-points): 18 s on 16 vCPUs (AMD EPYC).", "HSE06 DFPT permittivity and Born charges with their ground state (4 atoms, 72 k-points, 480-point k-mesh for the field's response in a reduced basis, 3×3×3 k-mesh for the exact exchange in that response): 9.9 min on 32 vCPUs (Intel Xeon).", "Together these used 5.3 vCPU-hours."]}}